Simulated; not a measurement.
{"formula": "TaCo", "space_group": "R-3m", "property": "electric field gradients and quadrupole couplings", "method": {"name": "r²SCAN", "program": "dft", "known_error": "In our tests on 74 crystals, none a known magnet or with a U, 83 quadrupole couplings lay typically 10% from the measured ones, but small ones can be far off, and in four salts with nearly degenerate d orbitals Fe's Mössbauer splittings were mostly 1.6 to 3 times too large."}, "notes": ["The gradients are for atoms at rest. Vzz is the tensor's principal value of largest size. A coupling is the size of eQVzz/h, for the isotope's tabulated quadrupole moment Q (Stone, IAEA, INDC(NDS)-0833, 2021). A site's number counts its element's sites in the structure's order.", "Spin–orbit coupling is left out, which can move the gradients at and beside Ta. In our tests it moved some heavy elements' by next to nothing, and Bi's in Bi₂Se₃ by over half.", "The remaining notes are on the crystal's structure and ground state.", "r²SCAN puts the magnetic metals Cr, Fe and Co too low in energy beside many of their compounds, so one that has been made can seem unstable, most of all where that element is among its competing phases.", "r²SCAN can give a metal moments that are too large, or that the real one lacks, and can choose the wrong order."], "caution": "Some of these results are doubtful; see the notes after them.", "values": {"sites": {"Ta1": {"Vzz_1e21_V_per_m2": -5.25, "asymmetry": 0.83, "isotope": "181Ta", "quadrupole_coupling_size_MHz": 402, "highest_NQR_line_MHz": 79.9}, "Ta2": {"Vzz_1e21_V_per_m2": -11.4, "asymmetry": 0.33, "isotope": "181Ta", "quadrupole_coupling_size_MHz": 874, "highest_NQR_line_MHz": 185}, "Ta3": {"Vzz_1e21_V_per_m2": -4.45, "asymmetry": 0.68, "isotope": "181Ta", "quadrupole_coupling_size_MHz": 341, "highest_NQR_line_MHz": 69.5}, "Ta4": {"Vzz_1e21_V_per_m2": 22.5, "asymmetry": 0.14, "isotope": "181Ta", "quadrupole_coupling_size_MHz": 1727, "highest_NQR_line_MHz": 369}, "Ta5": {"Vzz_1e21_V_per_m2": 22.8, "asymmetry": 0.01, "isotope": "181Ta", "quadrupole_coupling_size_MHz": 1751, "highest_NQR_line_MHz": 375}, "Ta6": {"Vzz_1e21_V_per_m2": 0.9, "asymmetry": 0.89, "isotope": "181Ta", "quadrupole_coupling_size_MHz": 69.1, "highest_NQR_line_MHz": 13.5}, "Ta7": {"Vzz_1e21_V_per_m2": -12.9, "asymmetry": 0.07, "isotope": "181Ta", "quadrupole_coupling_size_MHz": 986, "highest_NQR_line_MHz": 211}, "Co1": {"Vzz_1e21_V_per_m2": 1.97, "asymmetry": 0.28, "Vzz_axis": "at 60° to its shortest bond (to Co)", "isotope": "59Co", "quadrupole_coupling_size_MHz": 20.1, "highest_NQR_line_MHz": 4.26}, "Co2": {"Vzz_1e21_V_per_m2": 2.17, "asymmetry": 0.51, "isotope": "59Co", "quadrupole_coupling_size_MHz": 22.0, "highest_NQR_line_MHz": 4.58}, "Co3": {"Vzz_1e21_V_per_m2": 2.05, "asymmetry": 0.37, "isotope": "59Co", "quadrupole_coupling_size_MHz": 20.8, "highest_NQR_line_MHz": 4.4}}}, "structure": {"cell": {"a": 4.905, "c": 52.236}, "sites": [["Ta", "3a", 0, 0, 0], ["Ta", "6c", 0, 0, 0.0836], ["Ta", "6c", 0, 0, 0.1721], ["Ta", "6c", 0, 0, 0.2245], ["Ta", "6c", 0, 0, 0.2743], ["Ta", "6c", 0, 0, 0.327], ["Ta", "6c", 0, 0, 0.4178], ["Co", "3b", 0, 0, 0.5], ["Co", "18h", 0.1627, 0.8373, 0.6272], ["Co", "18h", 0.1663, 0.8337, 0.5374]], "relaxed_in": "r²SCAN", "starting_structure": "a calculated one from the Materials Project"}, "ground_state": {"method": "r²SCAN", "program": "dft", "energy_above_hull_meV_per_atom": 68, "magnetic_order": "ferrimagnetic"}, "notes_on_the_results": {"notes": ["By Löwdin's projections, Co1's d orbitals hold 7.70 electrons, and dxy + dx²−y² − (dxz + dyz)/2 − dz² is +0.05, with z along the axis of Vzz; Co2's d orbitals hold 7.78 electrons, and dxy + dx²−y² − (dxz + dyz)/2 − dz² is +0.06, with z along the axis of Vzz; Co3's d orbitals hold 7.76 electrons, and dxy + dx²−y² − (dxz + dyz)/2 − dz² is +0.05, with z along the axis of Vzz. These counts move charge from anions to cations, so they compare only between sites with like neighbours, and to about 0.03 electron. A positive imbalance makes Vzz more positive, but uneven p orbitals, which aren't counted, often outweigh it.", "At Ta1, Ta2, Ta3, Ta4, Ta5, Ta6 and Ta7, a coarser mesh of k-points may change the gradient by up to a quarter, or by 0.04 × 10²¹ V/m² where it is small.", "The gradients are those of the magnetic state, whose order, uneven filling of the orbitals or slight distortion can give a site a gradient or an asymmetry that the structure's symmetry forbids. Where it makes a site's atoms differ, the largest is given. Vzz runs from +1.20 to +2.17 at Co2, from −1.72 to +2.05 at Co3 and from −0.82 to +0.90 at Ta6. An NQR line leaves out the hyperfine field of that order, which would split it.", "Where the asymmetry is near 1, Vzz's sign and axis say little.", "The remaining notes are on the crystal's structure and ground state.", "The crystal lies 68 meV per atom above another structure of this formula, one built by analogy with a form of TaIr, in space group Pm-3m.", "In its magnetic order, a distortion strains the crystal by up to 1.7% and shifts atoms by up to 0.10 Å, which is averaged out in the structure that is given."]}, "run_times": {"this_property": ["r²SCAN single point with electric field gradients, 2 runs (26 atoms, spin-polarised): 15 min (288 k-points) and 16 min (150 k-points) on 16 vCPUs (Intel Xeon).", "r²SCAN single point (26 atoms, 392 k-points, spin-polarised): 38 min on 16 vCPUs (Intel Xeon).", "Together these used 18 vCPU-hours."]}}